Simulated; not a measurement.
{"formula": "SrF3", "space_group": "Cmcm", "property": "refractive index and optical absorption", "method": {"name": "r²SCAN by independent particles, moved to HSE06's gap, without excitons, local fields, phonons or spin–orbit coupling", "program": "dft", "known_error": "We have no test on magnets, and in our tests on 54 other crystals with direct gaps over 1.2 eV, it missed the refractive index measured below the gap by 3% on average."}, "notes": ["In a magnet one shift for all transitions is crude, and those within an ion's own shell, which colour many such crystals, are missing.", "The onsets share the error of HSE06's gap. We have no test on such magnets, and in our tests on 44 magnetic insulators of 3d metals HSE06 missed the measured gap by 0.7 eV on average.", "Coordinates of k are in the reciprocal axes of the conventional cell.", "The remaining notes are on the crystal's structure and ground state.", "Where the moments lie on non-metals, the gap in r²SCAN can be far narrower than a hybrid functional's.", "r²SCAN can choose the wrong magnetic order, or give one to a crystal that really has none."], "caution": "The crystal's structure or ground state is in some doubt; see the notes after the results.", "values": {"refractive_index_at_long_wavelengths": 1.77, "electronic_permittivity": 3.22, "refractive_index_at_589_nm": 1.95, "refractive_index_at_589_nm_by_polarisation": {"along a": 1.48, "along b": 2.46, "along c": 1.91}, "birefringence_at_long_wavelengths": 0.665, "birefringence_at_589_nm": 0.981, "abbe_number": 4.4, "onset_of_direct_absorption_at_1_per_μm_eV": 3.06, "onset_above_band_gap_eV": 0.01, "onset_of_direct_absorption_at_10_per_μm_eV": 3.09, "direct_absorption_at_589_nm_per_μm": 0, "efficiency_of_an_ideal_solar_cell_0.5_μm_thick_by_direct_absorption_percent": 4.0}, "structure": {"cell": {"a": 4.284, "b": 6.989, "c": 7.662}, "sites": [["Sr", "4c", 0, 0.2305, 0.25], ["F", "4c", 0, 0.5733, 0.25], ["F", "8f", 0, 0.122, 0.5675]], "relaxed_in": "r²SCAN", "starting_structure": "a guess, made by putting other elements into another crystal's structure, and relaxing or resizing it with learned potentials"}, "ground_state": {"method": "r²SCAN", "program": "dft", "energy_above_hull_meV_per_atom": 58, "magnetic_order": "ferromagnetic", "kind_of_order_is_decided_in_this_method": false}, "notes_on_the_results": {"notes": ["Every transition is moved up by 1.38 eV, which makes the least direct gap 3.06 eV, as in HSE06. That is also its band gap, to within 0.02 eV.", "The transition across r²SCAN's least direct gap, at a point near k = (0.03, 0.72, 0), is weak: its Kane energy 2|p|²/m is 0.13 eV, as a mean over polarisations (0.00 along a, 0.00 along b and 0.40 along c). No transition at that point up to 3.0 eV higher has a mean Kane energy of 1 eV. But absorption is strong just above that gap, so the transition across the least direct gap doesn't describe the edge.", "Some polarisation reaches 1 per μm at 3.06 eV, and at 3.25 eV all of them do, a spread of 0.20 eV. By axis, it is first reached at 3.25 eV along a, 3.07 eV along b and 3.06 eV along c.", "Up to 10 eV, the mean ε₂, smoothed by 0.1 eV, has peaks of 13 at 3.3 eV and 1.6 at 5.2 eV.", "The mean indices, the absorption, its onsets and the efficiency are from n and k averaged over the three principal polarisations, whose permittivities are the eigenvalues of the complex tensor. The electronic permittivity is the mean of those eigenvalues in the static limit, and so needn't be the mean index squared.", "Sunlight (AM1.5G) offers 1.6 mA/cm² above the band gap of 3.05 eV, of which a film 500 nm thick on a mirror, with no reflection at its front, absorbs 1.6. With only the radiative loss of a perfect absorber with that gap, a film's efficiency would be 4.0%.", "At photon energies where a polarisation has a negative ε₁ and an ε₂ under 0.05, it reflects light and hardly absorbs it, so its k counts as zero in the absorption, the onsets and the efficiency.", "The remaining notes are on the crystal's structure and ground state.", "The crystal's relaxation began in space group Pnma with 16 atoms in the primitive cell, and ended within 0.03 Å of the higher symmetry of space group Cmcm.", "Another structure of this formula, one from the Materials Project in space group P2_1/m, lies 10 meV per atom below the crystal.", "The magnetic order is undecided, since the lowest states are too close to rank with confidence."]}, "run_times": {"this_property": ["HSE06 single point with band energies (8 atoms, 60 k-points, bands at 10 k-points, spin-polarised): 15 s on 16 vCPUs (Intel Xeon).", "r²SCAN single point with independent-particle optics, 2 runs (8 atoms, 360 k-points, spin-polarised): 57 s (1 k-point for the optics, 23 empty bands) and 11 min (36 empty bands, k·p interpolation between the k-points) on 4 vCPUs (Intel Xeon).", "Together these used 53 vCPU-minutes."]}}